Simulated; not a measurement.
{"formula": "K4IrO6", "space_group": "R-3c", "property": "refractive index and optical absorption", "method": {"name": "r²SCAN by independent particles, moved to HSE06's gap, without excitons, local fields, phonons or spin–orbit coupling", "program": "dft", "known_error": "Our tests don't cover a spectrum that fails its checks."}, "notes": ["Coordinates of k are in the reciprocal axes of the conventional cell.", "The remaining notes are on the crystal's structure and ground state.", "The magnetic orders were compared without spin–orbit coupling, which is strong on Ir, and can change which is lowest.", "r²SCAN can choose the wrong magnetic order, or give one to a crystal that really has none."], "caution": "Some of these results are doubtful; see the notes after them.", "values": {"refractive_index_at_589_nm": null, "onset_of_direct_absorption_at_1_per_μm_eV": null}, "structure": {"cell": {"a": 10.045, "c": 12.792}, "sites": [["K", "6a", 0, 0, 0.25], ["K", "18e", 0.3564, 0, 0.25], ["Ir", "6b", 0, 0, 0], ["O", "36f", 0.0175, 0.1607, 0.4147]], "relaxed_in": "r²SCAN", "starting_structure": "a calculated one from the Alexandria database"}, "ground_state": {"method": "r²SCAN", "program": "dft", "energy_above_hull_meV_per_atom": 20, "magnetic_order": "ferromagnetic", "kind_of_order_is_decided_in_this_method": false}, "notes_on_the_results": {"notes": ["The unshifted direct gap is under 0.15 eV. The dipoles grow as one over that gap, and a shift doesn't shrink them, so the absorption near the edge can be far too high. So none of the figures in these notes is given as a value.", "Optical spectrum by independent particles, in the DFT code with r²SCAN, without excitons, local fields, phonons or spin–orbit coupling. Every transition is moved up by 1.30 eV, which makes the least direct gap 1.41 eV, as in HSE06. The band gap in HSE06 is 1.37 eV, and without phonons nothing is absorbed between the two.", "The transition across r²SCAN's least direct gap, at a point near k = (0.2, 0.2, 0), is forbidden or nearly so: its Kane energy 2|p|²/m is under 0.01 eV. No transition at that point up to 3.0 eV higher has a mean Kane energy of 1 eV. But absorption is strong just above that gap, from transitions at other k-points, so this one doesn't describe the edge, which is given no Kane energy.", "Averaged over polarisations, absorption reaches 1 per μm (10⁴ cm⁻¹) at 1.42 eV, which is 0.04 eV above the band gap of 1.37 eV, and 10 per μm at 1.49 eV. At 589 nm (2.10 eV) it is 1.1 per μm.", "The polarisations' onsets lie close together: their spread, from where one reaches 1 per μm to where all do, is 0.04 eV.", "Up to 8 eV, the mean ε₂, smoothed by 0.1 eV, has 5 peaks, of which the lowest in energy and the most prominent are 7.9 at 1.6 eV, 11 at 3.3 eV, 2.6 at 4.9 eV and 3.9 at 7.7 eV.", "With the ions held, the mean permittivity is 5.79 in the static limit, for a long-wave index of 2.41 and a birefringence of 0.151. At 589 nm the mean refractive index is 2.30 (2.24 across c and 2.42 along c), with a birefringence of 0.378. That photon's energy lies above the direct gap, so the index there is the real part of a complex one, and can change fast with the wavelength. The mean index rises by 1.1541 from 656 to 486 nm, for an Abbe number of 1.1, which doesn't count, since the crystal absorbs at or near those wavelengths.", "Sunlight (AM1.5G) offers 33.9 mA/cm² above the band gap of 1.37 eV, of which a film 500 nm thick on a mirror, with no reflection at its front, absorbs 23.8. With only the radiative loss of a perfect absorber with that gap, the film's efficiency would be 23.4%.", "The shift exceeds the gap that it corrects, so the strength of the absorption near the edge is uncertain. In a magnet one shift for all transitions is crude, and those within an ion's own shell, which colour many such crystals, are missing. Its magnetic order, with its orbitals, has less symmetry than the given structure, and so adds to any difference between polarisations. Domains, or warmth, would average that part out. If p, d or f levels of Ir form a band edge, spin–orbit coupling mixes them, which can brighten a weak or forbidden transition, though not one that parity forbids.", "The order of its spins splits polarisations that the given structure makes alike, so the spread of the onsets is unsure, and the birefringence may owe something to that order.", "HSE06 can hold up moments and open a false gap in a compound of a 4d or 5d metal that is really a metal, as many ruthenates and molybdates are.", "The remaining notes are on the crystal's structure and ground state.", "The magnetic order is undecided, since the lowest states are too close to rank with confidence.", "A distortion to a lower symmetry strains the crystal by up to 0.4% and shifts atoms by up to 0.07 Å, which is averaged out in the structure that is given.", "Without a U, the gap in r²SCAN of a compound with moments on an open d shell can be several times too narrow."]}, "run_times": {"this_property": ["HSE06 single point with band energies (22 atoms, 16 k-points, bands at 2 k-points, spin-polarised): 75 s on 16 vCPUs (Intel Xeon).", "r²SCAN single point with independent-particle optics (22 atoms, 250 k-points, 176 bands, k·p interpolation between the k-points, spin-polarised): 63 s on 16 vCPUs (AMD EPYC).", "r²SCAN single point with independent-particle optics (22 atoms, 250 k-points, 1 k-point for the optics, 37 empty bands, spin-polarised): 2.2 min on 16 vCPUs (Intel Xeon).", "Together these used 72 vCPU-minutes."]}}